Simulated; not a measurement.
{"formula": "Mn3NiP4", "space_group": "Pm", "property": "relaxed structure and formation energy", "method": {"name": "r²SCAN", "program": "dft", "known_error": "On magnetic metals in our tests, it missed measured formation enthalpies by 0.08 eV per atom and volumes by 2% on average. Its competing phases and elements may have used any of our builds. Put on one zero, their energies agreed within 0.13 meV per atom in nine of ten, but about one magnetic run in fifty ended in another state."}, "notes": ["A learned potential took the relaxation's first steps, and DFT finished it. No distortion of lower symmetry was looked for, except any that an order of spins or orbitals brings, so the crystal may be unstable against one.", "The hull is built from a list of measured and predicted phases of these elements, in the same method. Most of those were relaxed by a learned potential and then loosely by DFT, which in a few left the potential's cell as it was.", "In our tests the cohesive energies of 22 transition metals missed by 0.4 eV per atom on average, and a compound carries its elements' errors in proportion.", "The states at the Fermi level are averaged over about 0.1 eV.", "A label such as Mn1 counts that element's sites, in the structure's order.", "Our list of phases has no other structure of this formula, so none was compared.", "r²SCAN can give a metal moments that are too large, or that the real one lacks, and can choose the wrong order."], "caution": "Some of these results are doubtful; see the notes after them.", "values": {"formation_energy_eV_per_atom": -0.531, "energy_above_hull_meV_per_atom": 20, "cohesive_energy_eV_per_atom": 4.02, "band_gap_eV": 0.0, "states_at_fermi_level_per_eV_per_atom": 0.41, "unenhanced_sommerfeld_coefficient_mJ_per_K2_per_mol_of_atoms": 0.96, "density_g_per_cm3": 5.92, "volume_Å3_per_atom": 12.18, "magnetic_order": "antiferromagnetic", "kind_of_order_is_decided_in_this_method": false, "net_moment_μB_per_formula_unit": 0.0, "dimensions_of_bonding": 3, "is_polar": true, "nearest_neighbours_Å": {"Mn–P": 2.21, "Ni–P": 2.26}, "neighbours": {"Mn1": "6 P (3 at 2.32, 1 at 2.37 and 2 at 2.42 Å), 2 Mn at 2.64 and 2.65 Å and 2 Ni at 2.84 Å [MnP₆ octahedron, angles 72 to 103°]", "Mn2": "6 P at 2.26 to 2.39 Å and 4 Mn (1 at 2.64, 1 at 2.65 and 2 at 2.80 Å) [MnP₆ octahedron, angles 69 to 103°]", "Mn3": "6 P (1 at 2.21, 4 at 2.33 and 1 at 2.37 Å), 2 Ni at 2.67 Å and 2 Mn at 2.80 Å [MnP₆ octahedron, angles 69 to 106°]", "Ni": "6 P at 2.26 to 2.39 Å and 4 Mn (2 at 2.67 and 2 at 2.84 Å) [NiP₆ octahedron, angles 71 to 107°]", "P1": "4 Mn (1 at 2.32, 2 at 2.33 and 1 at 2.39 Å), 2 Ni at 2.36 Å and 2 P at 2.67 Å", "P2": "4 Mn (1 at 2.26, 2 at 2.33 and 1 at 2.37 Å) and 2 Ni at 2.33 Å", "P3": "5 Mn (1 at 2.21, 2 at 2.32 and 2 at 2.37 Å) and 1 Ni at 2.39 Å", "P4": "1 Ni at 2.26 Å, 5 Mn (2 at 2.32, 1 at 2.37 and 2 at 2.42 Å) and 2 P at 2.67 Å"}, "shortest_distances_of_other_pairs_Å": {"Ni–Ni": 3.25}, "lowest_mixture_of_other_formulas": [{"formula": "MnP", "space_group": "Pnma", "share_of_atoms": 0.625, "formation_energy_eV_per_atom": -0.558, "structure_is_from": "the Materials Project"}, {"formula": "MnNiP", "space_group": "Pnma", "share_of_atoms": 0.188, "formation_energy_eV_per_atom": -0.64, "structure_is_from": "the Materials Project"}, {"formula": "NiP2", "space_group": "Pnnm", "share_of_atoms": 0.188, "formation_energy_eV_per_atom": -0.436, "structure_is_by_analogy": true}], "energy_above_that_mixture_meV_per_atom": 20}, "structure": {"cell": {"a": 5.175, "b": 3.249, "c": 5.796, "beta": 90.02}, "sites": [["Mn", "1a", 0, 0, 0], ["Mn", "1a", 0.5006, 0, 0.0924], ["Mn", "1b", 0.5094, 0.5, 0.4856], ["Ni", "1b", 0.0092, 0.5, 0.5972], ["P", "1a", 0.3139, 0, 0.715], ["P", "1a", 0.8068, 0, 0.3716], ["P", "1b", 0.2014, 0.5, 0.2215], ["P", "1b", 0.689, 0.5, 0.8619]], "relaxed_in": "r²SCAN", "before_relaxation": {"source": "a guess, made by putting other elements into another crystal's structure, and relaxing or resizing it with learned potentials", "space_group": "Pm", "cell": {"a": 5.151, "b": 3.22, "c": 5.805, "beta": 90.04}, "sites": [["Mn", "1a", 0, 0, 0], ["Mn", "1a", 0.4997, 0, 0.09], ["Mn", "1b", 0.5069, 0.5, 0.4888], ["Ni", "1b", 0.0067, 0.5, 0.5954], ["P", "1a", 0.3123, 0, 0.7177], ["P", "1a", 0.8047, 0, 0.3681], ["P", "1b", 0.2015, 0.5, 0.2187], ["P", "1b", 0.6905, 0.5, 0.8623]]}}, "notes_on_the_results": {"notes": ["Through its 6 P, Mn1 shares faces with 2 Mn, edges with 2 Mn and 4 Ni, and corners with 12 Mn (Mn–P–Mn 122 to 135°). Through its 6 P, Mn2 shares faces with 2 Mn, edges with 6 Mn, and corners with 4 Mn (Mn–P–Mn 124 to 127°) and 8 Ni. Through its 6 P, Mn3 shares faces with 2 Ni, edges with 6 Mn, and corners with 8 Mn (Mn–P–Mn 122 to 135°) and 4 Ni. Through its 6 P, Ni shares faces with 2 Mn, edges with 4 Mn and 2 Ni, and corners with 12 Mn.", "The formation energy is relative to antiferromagnetic δ-Mn (lower in r²SCAN than its usual form), ferromagnetic fcc Ni and black P (measured enthalpies usually start from red P or else from white P, which lies higher).", "The NiP₂ in the mixture lies 20 meV per atom below a measured form, which is in space group C2/c (COD 1526196).", "The relaxed crystal is itself among the listed phases, one built by analogy with a form of Cr₃NiP₄.", "The magnetic order is undecided, since the lowest states are too close to rank with confidence."]}, "run_times": {"relaxation_and_ground_state": ["The learned potential PET-OMat, first guess at the structure, which DFT may not use (8 atoms): 7 s on 4 vCPUs (AMD EPYC).", "r²SCAN single point, 13 runs (8 atoms): from 11 s (320 k-points, light settings) to 29 s (320 k-points, spin-polarised, light settings) on 4 vCPUs (AMD EPYC), summing to 4.6 min.", "r²SCAN single point, 28 runs (spin-polarised): from 7 s (16 atoms, 168 k-points, light settings) to 33 s (16 atoms, 480 k-points) on 16 vCPUs (AMD EPYC), summing to 7.9 min.", "r²SCAN relaxation, 12 runs: from 9 s (8 atoms, 420 k-points, 2 steps) to 44 s (16 atoms, 192 k-points, spin-polarised, 7 steps) on 16 vCPUs (AMD EPYC), summing to 5.1 min.", "r²SCAN single point with band energies (16 atoms, 480 k-points, bands at 300 k-points, spin-polarised): 84 s on 16 vCPUs (AMD EPYC).", "Together these used 4.2 vCPU-hours."]}}